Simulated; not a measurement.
{"formula": "Ag3AuZn", "space_group": "C2/m", "property": "Bader charges", "method": {"name": "r²SCAN, with Bader's analysis of the density", "program": "our DFT code", "known_error": "In our tests on over 100 crystals, our DFT code's and VASP's mean charges of an element differed by 0.01 e in the median, and by about 0.3 e at most, in perchlorates, where our DFT code's match a calculation with all the electrons."}, "notes": ["Sites are numbered by element in the order of the structure's list, and are given only where an element's atoms differ by 0.05 e or more.", "A Bader charge is not an oxidation state: in a salt it's usually smaller, and in an alloy it also counts how the atoms share the space.", "Our own script averages the atoms' charges, and gives any maximum of the density on a bond between two like atoms of a non-metal or metalloid to those atoms.", "Electrons between the atoms, as in an electride, count as an atom's unless the density has a maximum there.", "The values leave out spin–orbit coupling."], "values": {"mean_charges_e": {"Ag": 0.02, "Au": -0.52, "Zn": 0.46}, "charges_of_unlike_sites_e": {"Ag1": 0.07, "Ag2": -0.03, "Ag3": 0.02}, "mean_basin_volumes_Å3": {"Ag": 16.8, "Au": 20.5, "Zn": 12.6}}, "structure": {"cell": {"a": 14.437, "b": 4.059, "c": 5.747, "beta": 97.84}, "sites": [["Ag", "4i", 0.0007, 0, 0.257], ["Ag", "4i", 0.2042, 0, 0.8436], ["Ag", "4i", 0.4009, 0, 0.9634], ["Au", "4i", 0.3855, 0, 0.4632], ["Zn", "4i", 0.1964, 0, 0.337]], "relaxed_in": "r²SCAN", "starting_structure": "a calculated one from the Alexandria database"}, "ground_state": {"method": "r²SCAN", "program": "our DFT code", "energy_above_hull_meV_per_atom": 22, "magnetic_order": "none"}, "run_times": {"this_property": ["Our DFT code, r²SCAN single point with Bader charges (10 atoms, 576 k-points): 18 s on 16 vCPUs (AMD EPYC)."]}}